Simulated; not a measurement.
{"material": "amorphous Sn₆₅Zn₂₂W₁₃ oxide", "family": "amorphous oxide semiconductors", "design": {"base": "Sn", "second": "Zn", "second_percent": 22, "third": "W", "third_percent": 13, "fourth": null, "fourth_percent": 0}, "nominal_atomic_percent": {"O": 65.64, "Sn": 22.34, "W": 4.47, "Zn": 7.56}, "method": "One cell of this glass, which learned potentials quenched from the melt and DFT then relaxed. One cell's values scatter about the glass's. Springs kept the hot anions from pairing. So fast a quench leaves more disorder than a real glass has, and the composition may really crystallise or unmix. VASP then calculated the cells in r²SCAN+rVV10 at one k-point, without spin. A learned potential proposes how the ions follow a strain or a field, and directions in which it slides are pinned. That can leave one cell's modulus a fifth too high. The moduli are Voigt's averages, an upper bound. Neighbours are counted within 1.32 times the cation's usual distance to its three nearest anions, and their means are over the cations. The mean bond length averages each kind of bond's median. The formation energy is from the elements' crystals and molecules, with no correction. The electrons' responses are plain r²SCAN's. The spectrum is of independent electrons on a finer mesh, with the empty bands raised by HSE06's shift. Tauc's line is fitted where α is 30,000 to 200,000 per cm, and no gap is given where it ends well below the cells' lowest transitions. The index is at 633 nm, from ε∞ in a finite field, with that spectrum's dispersion.", "check_against_measurements": {"summary": "Against measurements on dense films and bulk glasses of oxides and oxynitrides, this method's mean error, and its root-mean-square error in a change, were: density 1% low and 5% (45 cases); Young's modulus 18% low and 21% (29 cases); index 1% high and 3% (34 cases); dielectric constant κ 3% low and 37% (76 cases); Tauc gap 13% low and 23% (31 cases, and 1 with no value). Over amorphous materials of all sorts, they were 1% high and 2% for 50 bond lengths, and 1% high and 13% for 53 coordination numbers. No formation energy or thermal conductivity was compared.", "properties": {"density": {"bar": "met", "least_change_taken_as_resolved": "12%"}, "Young's modulus": {"bar": "missed, with an error in a change of 21% (23% among films), against a bar of 11% and 64% for predicting no change", "least_change_taken_as_resolved": "26%"}, "refractive index": {"bar": "missed, with an error in a change of 4.1% among films, against a bar of 3.5% and 19% for predicting no change", "least_change_taken_as_resolved": "7%"}, "dielectric constant κ": {"bar": "missed, with an error in a change of 37% (45% among films), against a bar of 15% and 90% for predicting no change", "least_change_taken_as_resolved": "57%"}, "mean bond length": {"bar": "missed, with an error in a change of 2.7% among films, against a bar of 2% and 22% for predicting no change", "least_change_taken_as_resolved": "4%"}, "mean coordination number": {"bar": "missed, with an error in a change of 13% (15% among films), against a bar of 10% and 69% for predicting no change", "least_change_taken_as_resolved": "17%"}}}, "atoms_in_the_cell": {"O": 66, "Sn": 23, "W": 4, "Zn": 8}, "density_g_per_cm3": 6.43, "youngs_modulus_gpa": 102.232, "mean_coordination": 5.4, "mean_bond_length_angstrom": 2.039, "formation_energy_ev_per_atom": -1.792, "bulk_modulus_gpa": 74.954, "shear_modulus_gpa": 40.164, "failures": [], "structure_from_the_learned_potential": {"cubic_cell_side_angstrom": 10.94, "positions_angstrom": {"O": [[3.555, 10.229, 8.681], [7.953, 1.525, 7.618], [7.019, 8.862, 5.718], [10.325, 4.37, 3.016], [10.795, 3.928, 0.109], [4.502, 5.087, 3.516], [0.158, 10.698, 7.873], [1.304, 9.917, 0.922], [2.936, 8.024, 10.394], [8.529, 4.273, 6.247], [0.299, 6.355, 1.235], [8.548, 9.855, 8.343], [5.656, 1.141, 2.659], [7.189, 4.141, 9.079], [5.938, 6.919, 10.374], [1.815, 5.678, 3.352], [10.598, 8.463, 9.553], [4.268, 2.195, 0.229], [2.264, 1.112, 6.762], [2.364, 5.521, 7.685], [6.587, 9.827, 0.366], [0.915, 9.906, 4.941], [7.228, 6.12, 4.727], [1.342, 0.704, 10.01], [6.056, 4.064, 0.842], [5.251, 4.745, 6.781], [3.112, 2.97, 3.179], [9.829, 5.07, 8.814], [3.84, 7.108, 1.824], [9.447, 10.259, 5.885], [6.785, 1.43, 10.369], [8.236, 9.44, 3.117], [4.712, 2.266, 8.224], [4.506, 1.418, 5.427], [1.209, 2.084, 1.313], [6.651, 7.157, 2.023], [1.211, 6.138, 9.858], [9.335, 10.772, 0.061], [2.914, 8.604, 3.661], [2.627, 6.851, 5.371], [10.671, 5.461, 5.345], [6.793, 0.467, 4.72], [0.249, 8.327, 3.002], [2.663, 3.73, 5.906], [9.272, 7.417, 4.33], [9.871, 2.015, 9.329], [7.501, 6.787, 7.642], [4.975, 7.357, 4.573], [2.047, 3.057, 8.858], [2.593, 4.435, 1.0], [10.739, 10.923, 2.759], [2.908, 0.337, 3.601], [8.801, 2.007, 4.577], [4.53, 4.698, 9.358], [10.61, 2.815, 6.928], [8.866, 6.028, 0.299], [6.005, 10.532, 7.558], [6.74, 3.508, 3.62], [5.582, 9.282, 3.006], [10.005, 7.697, 6.892], [1.557, 8.444, 7.529], [8.214, 1.478, 1.967], [4.02, 10.077, 0.864], [4.56, 7.362, 7.943], [0.767, 2.558, 4.219], [4.079, 9.786, 5.881]], "Sn": [[3.56, 3.9, 7.681], [4.224, 0.531, 7.305], [6.99, 5.766, 0.646], [5.282, 8.452, 1.016], [5.654, 3.041, 9.946], [8.328, 0.639, 9.447], [8.909, 3.401, 8.053], [2.612, 2.015, 4.875], [9.939, 9.479, 4.147], [2.339, 8.801, 5.71], [0.053, 0.614, 0.782], [10.101, 3.465, 5.013], [1.353, 3.714, 2.502], [5.934, 5.882, 8.375], [1.617, 9.896, 2.901], [10.772, 6.381, 3.235], [0.814, 1.638, 8.172], [2.637, 7.168, 8.644], [2.638, 10.055, 10.365], [8.712, 6.339, 6.097], [7.636, 10.745, 6.432], [6.967, 7.971, 3.903], [4.834, 10.802, 4.058]], "W": [[7.335, 1.854, 3.45], [10.267, 9.111, 7.998], [10.522, 5.514, 10.481], [3.615, 6.643, 3.665]], "Zn": [[4.373, 3.608, 1.875], [2.253, 6.394, 0.726], [5.9, 4.742, 4.979], [8.051, 10.293, 1.466], [5.417, 0.565, 0.729], [2.391, 2.817, 10.742], [5.538, 8.636, 6.939], [1.533, 5.344, 5.971]]}}, "structure_relaxed_by_dft": {"cubic_cell_side_angstrom": 10.922, "positions_angstrom": {"O": [[3.566, 10.22, 8.688], [7.935, 1.535, 7.597], [7.026, 8.86, 5.691], [10.296, 4.358, 3.008], [10.767, 3.92, 0.071], [4.496, 5.066, 3.51], [0.151, 10.7, 7.87], [1.279, 9.899, 0.916], [2.939, 8.017, 10.385], [8.483, 4.264, 6.241], [0.292, 6.359, 1.222], [8.548, 9.828, 8.322], [5.665, 1.159, 2.645], [7.167, 4.139, 9.073], [5.934, 6.885, 10.349], [1.801, 5.669, 3.359], [10.59, 8.448, 9.556], [4.249, 2.177, 0.228], [2.27, 1.102, 6.763], [2.357, 5.517, 7.664], [6.568, 9.791, 0.34], [0.928, 9.895, 4.937], [7.231, 6.107, 4.685], [1.336, 0.717, 10.006], [6.041, 4.04, 0.844], [5.24, 4.734, 6.775], [3.107, 2.944, 3.179], [9.774, 5.098, 8.779], [3.846, 7.083, 1.825], [9.454, 10.223, 5.884], [6.768, 1.419, 10.339], [8.232, 9.426, 3.103], [4.701, 2.26, 8.213], [4.509, 1.419, 5.418], [1.179, 2.094, 1.314], [6.649, 7.152, 2.008], [1.197, 6.15, 9.829], [9.314, 10.737, 0.052], [2.921, 8.586, 3.647], [2.621, 6.849, 5.376], [10.634, 5.444, 5.34], [6.795, 0.466, 4.691], [0.268, 8.312, 3.003], [2.655, 3.72, 5.887], [9.271, 7.412, 4.319], [9.837, 2.011, 9.328], [7.427, 6.807, 7.58], [4.976, 7.346, 4.574], [2.04, 3.06, 8.849], [2.581, 4.426, 1.011], [10.723, 0.001, 2.762], [2.911, 0.33, 3.59], [8.791, 1.966, 4.59], [4.501, 4.687, 9.353], [10.587, 2.825, 6.927], [8.847, 6.014, 0.323], [6.022, 10.518, 7.555], [6.784, 3.527, 3.595], [5.578, 9.271, 2.991], [9.965, 7.661, 6.908], [1.532, 8.445, 7.519], [8.238, 1.485, 1.94], [3.995, 10.068, 0.897], [4.541, 7.356, 7.938], [0.757, 2.547, 4.229], [4.099, 9.768, 5.88]], "Sn": [[3.544, 3.892, 7.666], [4.237, 0.524, 7.295], [6.974, 5.739, 0.657], [5.262, 8.432, 1.012], [5.631, 3.027, 9.931], [8.308, 0.622, 9.419], [8.877, 3.398, 8.052], [2.602, 1.994, 4.874], [9.935, 9.474, 4.132], [2.357, 8.8, 5.708], [0.03, 0.623, 0.786], [10.064, 3.449, 5.012], [1.354, 3.704, 2.52], [5.909, 5.87, 8.376], [1.622, 9.874, 2.887], [10.742, 6.37, 3.211], [0.812, 1.645, 8.162], [2.62, 7.161, 8.631], [2.629, 10.052, 10.362], [8.689, 6.325, 6.081], [7.644, 10.739, 6.407], [6.959, 7.963, 3.885], [4.84, 10.79, 4.045]], "W": [[7.343, 1.856, 3.42], [10.28, 9.086, 7.984], [10.493, 5.518, 10.448], [3.611, 6.63, 3.676]], "Zn": [[4.368, 3.593, 1.882], [2.259, 6.383, 0.722], [5.902, 4.73, 4.975], [8.031, 10.262, 1.448], [5.408, 0.562, 0.724], [2.375, 2.811, 10.733], [5.59, 8.597, 6.959], [1.519, 5.326, 5.952]]}}, "run_times": ["melt and quench on the learned potential PET-MAD-S 1.6, 6 runs (98 to 101 atoms): 2,464 to 4,513 s each on 16 vCPUs (AMD EPYC, Intel Xeon).", "r²SCAN+rVV10 relaxation in VASP, 6 runs (98 to 101 atoms): 621 to 4,725 s each on 16 vCPUs (AMD EPYC, Intel Xeon).", "r²SCAN response to a field in VASP, 4 runs (98 to 101 atoms): 1,622 to 4,063 s each on 16 vCPUs (AMD EPYC, Intel Xeon).", "r²SCAN+rVV10 force constants in VASP, 4 runs (98 to 101 atoms): 1,550 to 1,923 s each on 16 vCPUs (AMD EPYC, Intel Xeon).", "r²SCAN+rVV10 elastic constants in VASP, 6 runs (98 to 101 atoms): 2,405 to 3,681 s each on 16 vCPUs (AMD EPYC, Intel Xeon).", "HSE06 levels in VASP, 4 runs (98 to 101 atoms): 222 to 338 s each on 16 vCPUs (AMD EPYC, Intel Xeon).", "r²SCAN optical spectrum in VASP, 4 runs (98 to 101 atoms): 1,367 to 2,118 s each on 16 vCPUs (AMD EPYC, Intel Xeon)."]}